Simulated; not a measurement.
{"material": "In₀.₁₈₇₅Ga₀.₈₁₂₅P₀.₈₁₂₅Sb₀.₁₈₇₅/Ge on Ge(110)", "family": "junctions between semiconductors of different families", "design": {"substrate": "Ge", "face": "110", "first": "In0.1875Ga0.8125P0.8125Sb0.1875", "second": "Ge"}, "junction": "In₀.₁₈₇₅Ga₀.₈₁₂₅P₀.₈₁₂₅Sb₀.₁₈₇₅/Ge on Ge(110)", "substrate": "Ge", "face": "110", "method": "VASP. Each layer is strained to the substrate's lattice and relaxed in r²SCAN+rVV10. Its band edges are HSE06's, plus the shift that spin–orbit coupling gives the valence edge in r²SCAN. A superlattice of the two, relaxed in r²SCAN, lines them up. An alloy's conduction edge is the centre of its lowest unfolded valley. Its valence edge comes from the centre of its cell's three top levels, split again by the standard three-band formula, with its parents' calculated splitting under this strain and the cell's own strength of spin–orbit coupling.", "check_against_measurements": {"summary": "Against 14 measured junctions between families, the barrier for holes missed by 0.38 eV on average and by up to 0.75. Ten have germanium or its tin alloy as one side, six of them from one laboratory, and all ten steps came out too large in size. Only two join a III–V to a II–VI, and both came out about 0.2 eV too small. The other two, with silicon and copper chloride, came out 0.6 eV too small, and silicon-rich layers were left out of these rules after that was seen. Ten were measured on (001), where the offset depends on the interface's make-up, and all were calculated on (110). Barriers for electrons missed by 0.34 on average, their changes were no better than predicting none, and the gaps weren't scored.", "properties": {"barrier for holes": {"bar": "missed, with values 0.38 eV off on average against a bar of 0.34, though its error in a change is 0.17 where predicting no change has 0.49", "least_change_taken_as_resolved": "0.65 eV"}}, "failed": {"barrier for electrons": "an error in a change of 0.34 eV, against a bar of 0.17 and 0.33 for predicting no change"}}, "limits": "The atoms are at rest and the interfaces abrupt. Each layer is taken as coherent and uniform, whether or not it could be grown so. This method's gaps are mostly too small, by up to about 0.3 eV in cubic III–V compounds, 0.5 in cubic II–VI ones and 0.9 in ZnO, so it can close a narrow gap that is really open. Real interfaces between families mix and dope each other, which is left out. Against the centre of the top levels in cells of 256 atoms, in r²SCAN without spin–orbit coupling, an alloy's valence edge was mostly within 0.04 eV, but up to 0.12 too low in alloys of very unlike anions, whose highest, partly localised level lay up to 0.18 above it. The small cell also mixes the valleys, so the conduction edge can lie 0.3 eV above the cell's lowest level, and is then uncertain by about 0.1.", "definition": "A barrier is the step in energy that a carrier meets in passing from the first layer into the second, as the mean of the superlattice's two interfaces. For electrons it is the second layer's conduction edge less the first's, and for holes the first layer's valence edge less the second's.", "barriers_eV": {"HSE06": {"electrons": -0.305, "holes": -0.647}, "HSE06 with spin–orbit coupling": {"electrons": -0.305, "holes": -0.65}}, "alignment_as_calculated": "of type I, with both carriers in the second layer, though its smaller barrier is near enough to zero for the method's error to change the type", "first_layer": {"material": "In0.1875Ga0.8125P0.8125Sb0.1875", "cell": "one special quasirandom structure of 32 atoms", "unstrained_a_by_Vegards_law_A": 5.645, "mean_strain_in_plane_percent": 0.09, "strain_along_growth_axis_percent": 0.0, "mean_tensile_stress_in_plane_GPa": 0.4, "mean_bond_lengths_A": {"Ga–P": 2.387, "Ga–Sb": 2.58, "In–P": 2.531, "In–Sb": 2.721}, "band_gap_eV": {"HSE06": 1.764, "HSE06 with spin–orbit coupling": 1.671}, "HSE06_valleys_above_conduction_edge_eV": {"Γ": [0.0], "L": [0.17, 0.03, 0.12, 0.12], "Δ": [0.15, 0.19, 0.09], "X": [0.15, 0.23, 0.12]}, "splitting_of_top_two_valence_bands_from_its_parents_under_this_strain_eV": 0.006, "small_cells_own_highest_level_above_the_valence_edge_eV": 0.091, "structure_before_relaxing": {"cell_A": [[7.99, 0.0, 0.0], [0.0, 11.3, 0.0], [0.0, 0.0, 7.979]], "symbols": ["In", "P", "Ga", "Sb", "Ga", "Sb", "Ga", "P", "Ga", "P", "Ga", "P", "Ga", "Sb", "Ga", "P", "In", "P", "Ga", "P", "Ga", "P", "Ga", "P", "In", "P", "Ga", "P", "Ga", "P", "Ga", "P"], "positions_A": [[0.0, 0.0, 0.997], [0.0, 1.412, 2.992], [1.998, 2.825, 2.992], [1.998, 4.238, 0.997], [0.0, 0.0, 4.987], [0.0, 1.412, 6.982], [1.998, 2.825, 6.982], [1.998, 4.238, 4.987], [0.0, 5.65, 0.997], [0.0, 7.062, 2.992], [1.998, 8.475, 2.992], [1.998, 9.888, 0.997], [0.0, 5.65, 4.987], [0.0, 7.062, 6.982], [1.998, 8.475, 6.982], [1.998, 9.888, 4.987], [3.995, 0.0, 0.997], [3.995, 1.412, 2.992], [5.993, 2.825, 2.992], [5.993, 4.238, 0.997], [3.995, 0.0, 4.987], [3.995, 1.412, 6.982], [5.993, 2.825, 6.982], [5.993, 4.238, 4.987], [3.995, 5.65, 0.997], [3.995, 7.062, 2.992], [5.993, 8.475, 2.992], [5.993, 9.888, 0.997], [3.995, 5.65, 4.987], [3.995, 7.062, 6.982], [5.993, 8.475, 6.982], [5.993, 9.888, 4.987]]}, "structure_after_relaxing": {"cell_A": [[7.99, 0.0, 0.0], [0.0, 11.3, 0.0], [0.0, 0.0, 7.983]], "symbols": ["In", "P", "Ga", "Sb", "Ga", "Sb", "Ga", "P", "Ga", "P", "Ga", "P", "Ga", "Sb", "Ga", "P", "In", "P", "Ga", "P", "Ga", "P", "Ga", "P", "In", "P", "Ga", "P", "Ga", "P", "Ga", "P"], "positions_A": [[0.005, -0.129, 1.141], [-0.019, 1.435, 3.131], [2.011, 2.708, 3.162], [1.954, 4.155, 1.028], [-0.019, -0.129, 4.882], [-0.012, 1.436, 6.894], [2.127, 2.855, 6.785], [2.042, 4.285, 4.924], [-0.145, 5.635, 1.148], [-0.029, 7.066, 3.04], [2.009, 8.423, 3.04], [2.055, 9.711, 1.033], [-0.004, 5.547, 4.868], [-0.019, 7.058, 6.965], [2.104, 8.554, 6.928], [2.026, 9.912, 4.942], [3.996, 0.038, 1.014], [4.018, 1.456, 3.109], [5.977, 2.818, 3.062], [6.01, 4.159, 1.056], [4.024, 0.011, 4.958], [4.029, 1.47, 6.864], [5.891, 2.96, 6.948], [5.952, 4.285, 4.954], [4.105, 5.817, 1.005], [4.009, 7.153, 3.124], [5.974, 8.448, 3.062], [5.941, 9.714, 1.031], [4.003, 5.687, 4.953], [4.014, 7.164, 6.84], [5.889, 8.582, 6.905], [5.966, 9.913, 4.938]]}}, "second_layer": {"material": "Ge", "cell": "four atoms", "unstrained_a_by_Vegards_law_A": 5.65, "mean_strain_in_plane_percent": 0.0, "strain_along_growth_axis_percent": -0.0, "mean_tensile_stress_in_plane_GPa": -0.1, "mean_bond_lengths_A": {"Ge–Ge": 2.447}, "band_gap_eV": {"HSE06": 0.812, "HSE06 with spin–orbit coupling": 0.716}, "HSE06_valleys_above_conduction_edge_eV": {"L": [-0.0, -0.0, 0.0, 0.0], "Γ": [0.09], "Δ": [0.24, 0.24, 0.24], "X": [0.44, 0.44, 0.44]}, "r2SCAN_splitting_of_top_two_valence_bands_eV": 0.0, "structure_before_relaxing": {"cell_A": [[3.995, 0.0, 0.0], [0.0, 5.65, 0.0], [0.0, 0.0, 3.995]], "symbols": ["Ge", "Ge", "Ge", "Ge"], "positions_A": [[0.0, 0.0, 0.999], [0.0, 1.412, 2.996], [1.998, 2.825, 2.996], [1.998, 4.238, 0.999]]}, "structure_after_relaxing": {"cell_A": [[3.995, 0.0, 0.0], [0.0, 5.65, 0.0], [0.0, 0.0, 3.995]], "symbols": ["Ge", "Ge", "Ge", "Ge"], "positions_A": [[0.0, 0.0, 0.999], [0.0, 1.412, 2.996], [1.998, 2.825, 2.996], [1.998, 4.238, 0.999]]}}, "superlattice_before_relaxing": {"cell_A": [[7.99, 0.0, 0.0], [0.0, 11.3, 0.0], [0.0, 0.0, 31.948]], "symbols": ["In", "P", "Ga", "Sb", "Ga", "Sb", "Ga", "P", "Ga", "P", "Ga", "P", "Ga", "Sb", "Ga", "P", "In", "P", "Ga", "P", "Ga", "P", "Ga", "P", "In", "P", "Ga", "P", "Ga", "P", "Ga", "P", "In", "P", "Ga", "Sb", "Ga", "Sb", "Ga", "P", "Ga", "P", "Ga", "P", "Ga", "Sb", "Ga", "P", "In", "P", "Ga", "P", "Ga", "P", "Ga", "P", "In", "P", "Ga", "P", "Ga", "P", "Ga", "P", "Ge", "Ge", "Ge", "Ge", "Ge", "Ge", "Ge", "Ge", "Ge", "Ge", "Ge", "Ge", "Ge", "Ge", "Ge", "Ge", "Ge", "Ge", "Ge", "Ge", "Ge", "Ge", "Ge", "Ge", "Ge", "Ge", "Ge", "Ge", "Ge", "Ge", "Ge", "Ge", "Ge", "Ge", "Ge", "Ge", "Ge", "Ge", "Ge", "Ge", "Ge", "Ge", "Ge", "Ge", "Ge", "Ge", "Ge", "Ge", "Ge", "Ge", "Ge", "Ge", "Ge", "Ge", "Ge", "Ge", "Ge", "Ge", "Ge", "Ge", "Ge", "Ge", "Ge", "Ge"], "positions_A": [[0.005, 11.171, 1.141], [7.971, 1.435, 3.131], [2.011, 2.708, 3.162], [1.954, 4.155, 1.028], [7.971, 11.171, 4.882], [7.978, 1.436, 6.894], [2.127, 2.855, 6.785], [2.042, 4.285, 4.924], [7.845, 5.635, 1.148], [7.962, 7.066, 3.04], [2.009, 8.423, 3.04], [2.055, 9.711, 1.033], [7.986, 5.547, 4.868], [7.971, 7.058, 6.965], [2.104, 8.554, 6.928], [2.026, 9.912, 4.942], [3.996, 0.038, 1.014], [4.018, 1.456, 3.109], [5.977, 2.818, 3.062], [6.01, 4.159, 1.056], [4.024, 0.011, 4.958], [4.029, 1.47, 6.864], [5.891, 2.96, 6.948], [5.952, 4.285, 4.954], [4.105, 5.817, 1.005], [4.009, 7.153, 3.124], [5.974, 8.448, 3.062], [5.941, 9.714, 1.031], [4.003, 5.687, 4.953], [4.014, 7.164, 6.84], [5.889, 8.582, 6.905], [5.966, 9.913, 4.938], [0.005, 11.171, 9.125], [7.971, 1.435, 11.115], [2.011, 2.708, 11.146], [1.954, 4.155, 9.011], [7.971, 11.171, 12.865], [7.978, 1.436, 14.878], [2.127, 2.855, 14.769], [2.042, 4.285, 12.908], [7.845, 5.635, 9.132], [7.962, 7.066, 11.023], [2.009, 8.423, 11.024], [2.055, 9.711, 9.016], [7.986, 5.547, 12.852], [7.971, 7.058, 14.949], [2.104, 8.554, 14.911], [2.026, 9.912, 12.925], [3.996, 0.038, 8.998], [4.018, 1.456, 11.093], [5.977, 2.818, 11.046], [6.01, 4.159, 9.039], [4.024, 0.011, 12.942], [4.029, 1.47, 14.847], [5.891, 2.96, 14.931], [5.952, 4.285, 12.938], [4.105, 5.817, 8.989], [4.009, 7.153, 11.107], [5.974, 8.448, 11.046], [5.941, 9.714, 9.014], [4.003, 5.687, 12.936], [4.014, 7.164, 14.823], [5.889, 8.582, 14.888], [5.966, 9.913, 12.922], [7.99, 0.0, 16.966], [7.99, 1.412, 18.963], [1.998, 2.825, 18.963], [1.998, 4.238, 16.966], [7.99, 0.0, 20.961], [7.99, 1.412, 22.958], [1.998, 2.825, 22.958], [1.998, 4.238, 20.961], [7.99, 0.0, 24.956], [7.99, 1.412, 26.954], [1.998, 2.825, 26.954], [1.998, 4.238, 24.956], [7.99, 0.0, 28.951], [7.99, 1.412, 30.949], [1.998, 2.825, 30.949], [1.998, 4.238, 28.951], [7.99, 5.65, 16.966], [7.99, 7.062, 18.963], [1.998, 8.475, 18.963], [1.998, 9.888, 16.966], [7.99, 5.65, 20.961], [7.99, 7.062, 22.958], [1.998, 8.475, 22.958], [1.998, 9.888, 20.961], [7.99, 5.65, 24.956], [7.99, 7.062, 26.954], [1.998, 8.475, 26.954], [1.998, 9.888, 24.956], [7.99, 5.65, 28.951], [7.99, 7.062, 30.949], [1.998, 8.475, 30.949], [1.998, 9.888, 28.951], [3.995, 0.0, 16.966], [3.995, 1.412, 18.963], [5.993, 2.825, 18.963], [5.993, 4.238, 16.966], [3.995, 0.0, 20.961], [3.995, 1.412, 22.958], [5.993, 2.825, 22.958], [5.993, 4.238, 20.961], [3.995, 0.0, 24.956], [3.995, 1.412, 26.954], [5.993, 2.825, 26.954], [5.993, 4.238, 24.956], [3.995, 0.0, 28.951], [3.995, 1.412, 30.949], [5.993, 2.825, 30.949], [5.993, 4.238, 28.951], [3.995, 5.65, 16.966], [3.995, 7.062, 18.963], [5.993, 8.475, 18.963], [5.993, 9.888, 16.966], [3.995, 5.65, 20.961], [3.995, 7.062, 22.958], [5.993, 8.475, 22.958], [5.993, 9.888, 20.961], [3.995, 5.65, 24.956], [3.995, 7.062, 26.954], [5.993, 8.475, 26.954], [5.993, 9.888, 24.956], [3.995, 5.65, 28.951], [3.995, 7.062, 30.949], [5.993, 8.475, 30.949], [5.993, 9.888, 28.951]]}, "superlattice_after_relaxing": {"cell_A": [[7.99, 0.0, 0.0], [0.0, 11.3, 0.0], [0.0, 0.0, 31.948]], "symbols": ["In", "P", "Ga", "Sb", "Ga", "Sb", "Ga", "P", "Ga", "P", "Ga", "P", "Ga", "Sb", "Ga", "P", "In", "P", "Ga", "P", "Ga", "P", "Ga", "P", "In", "P", "Ga", "P", "Ga", "P", "Ga", "P", "In", "P", "Ga", "Sb", "Ga", "Sb", "Ga", "P", "Ga", "P", "Ga", "P", "Ga", "Sb", "Ga", "P", "In", "P", "Ga", "P", "Ga", "P", "Ga", "P", "In", "P", "Ga", "P", "Ga", "P", "Ga", "P", "Ge", "Ge", "Ge", "Ge", "Ge", "Ge", "Ge", "Ge", "Ge", "Ge", "Ge", "Ge", "Ge", "Ge", "Ge", "Ge", "Ge", "Ge", "Ge", "Ge", "Ge", "Ge", "Ge", "Ge", "Ge", "Ge", "Ge", "Ge", "Ge", "Ge", "Ge", "Ge", "Ge", "Ge", "Ge", "Ge", "Ge", "Ge", "Ge", "Ge", "Ge", "Ge", "Ge", "Ge", "Ge", "Ge", "Ge", "Ge", "Ge", "Ge", "Ge", "Ge", "Ge", "Ge", "Ge", "Ge", "Ge", "Ge", "Ge", "Ge", "Ge", "Ge", "Ge", "Ge"], "positions_A": [[0.006, 11.228, 1.021], [7.977, 1.32, 3.146], [2.003, 2.595, 3.189], [1.916, 4.099, 1.077], [7.976, 11.053, 4.893], [7.98, 1.336, 6.902], [2.129, 2.759, 6.809], [2.049, 4.186, 4.942], [7.855, 5.671, 1.065], [7.965, 6.958, 3.062], [1.995, 8.312, 3.082], [1.992, 9.648, 1.108], [7.987, 5.435, 4.882], [7.972, 6.963, 6.969], [2.108, 8.454, 6.942], [2.035, 9.811, 4.966], [3.993, -0.097, 1.047], [4.02, 1.35, 3.136], [5.998, 2.7, 3.095], [6.09, 4.079, 1.112], [4.024, -0.079, 4.992], [4.028, 1.372, 6.899], [5.889, 2.858, 6.953], [5.948, 4.185, 4.968], [4.137, 5.671, 1.042], [4.009, 7.045, 3.148], [5.99, 8.334, 3.092], [6.001, 9.656, 1.092], [4.006, 5.599, 4.988], [4.016, 7.062, 6.882], [5.887, 8.486, 6.92], [5.961, 9.813, 4.955], [0.005, 11.086, 9.15], [7.964, 1.337, 11.159], [2.003, 2.612, 11.182], [1.947, 4.056, 9.041], [7.975, 11.08, 12.927], [7.993, 1.407, 14.933], [2.141, 2.885, 14.931], [2.035, 4.176, 12.95], [7.84, 5.541, 9.134], [7.956, 6.968, 11.026], [2.001, 8.326, 11.002], [2.05, 9.62, 9.013], [7.986, 5.447, 12.857], [7.991, 7.051, 14.894], [2.136, 8.535, 14.877], [2.025, 9.818, 12.874], [3.992, -0.058, 9.033], [4.017, 1.373, 11.125], [5.98, 2.729, 11.021], [6.009, 4.064, 9.028], [4.004, -0.089, 12.962], [3.99, 1.379, 14.891], [5.848, 2.877, 14.885], [5.95, 4.183, 12.897], [4.099, 5.717, 9.035], [4.006, 7.067, 11.152], [5.975, 8.363, 11.039], [5.942, 9.626, 9.018], [3.994, 5.575, 12.969], [3.988, 7.032, 14.898], [5.846, 8.518, 14.898], [5.955, 9.817, 12.916], [7.988, -0.044, 17.069], [7.989, 1.513, 18.953], [2.008, 2.93, 18.942], [2.055, 4.292, 16.917], [7.989, 0.113, 20.953], [7.99, 1.511, 22.946], [1.998, 2.92, 22.933], [1.987, 4.335, 20.941], [7.991, 0.095, 24.929], [7.997, 1.521, 26.904], [2.005, 2.932, 26.919], [2.004, 4.336, 24.923], [7.981, 0.099, 28.875], [7.974, 1.451, 30.873], [1.992, 2.804, 30.787], [2.0, 4.354, 28.91], [7.989, 5.608, 17.046], [7.989, 7.162, 18.941], [2.009, 8.582, 18.929], [2.051, 9.939, 16.887], [7.99, 5.765, 20.953], [7.99, 7.162, 22.958], [1.998, 8.574, 22.955], [1.986, 9.983, 20.944], [7.993, 5.745, 24.952], [7.998, 7.162, 26.948], [2.003, 8.58, 26.986], [2.001, 9.985, 24.965], [7.991, 5.763, 28.951], [7.955, 7.076, 31.01], [1.973, 8.493, 30.996], [1.989, 9.991, 29.012], [3.995, 0.135, 16.93], [3.995, 1.525, 18.945], [5.981, 2.933, 18.931], [5.934, 4.288, 16.888], [3.997, 0.079, 20.922], [3.998, 1.506, 22.917], [5.994, 2.925, 22.953], [6.004, 4.334, 20.944], [3.998, 0.1, 24.923], [3.992, 1.503, 26.924], [5.989, 2.92, 26.977], [5.989, 4.335, 24.965], [4.009, 0.095, 28.923], [4.024, 1.475, 30.924], [6.016, 2.911, 30.98], [5.995, 4.357, 28.982], [3.994, 5.789, 16.937], [3.996, 7.178, 18.948], [5.981, 8.582, 18.933], [5.936, 9.936, 16.894], [3.995, 5.732, 20.922], [3.998, 7.161, 22.914], [5.995, 8.575, 22.948], [6.005, 9.982, 20.942], [3.995, 5.753, 24.913], [3.992, 7.157, 26.912], [5.992, 8.56, 26.958], [5.992, 9.983, 24.955], [3.999, 5.765, 28.91], [4.019, 7.165, 30.898], [6.012, 8.551, 30.944], [6.003, 9.993, 28.95]]}, "run_times": ["r²SCAN+rVV10 relaxation of a strained layer in VASP, 2 runs (4 to 32 atoms): 65 to 2,978 s each on 16 vCPUs (AMD EPYC, Intel Xeon).", "r²SCAN and HSE06 levels of a strained layer in VASP, 2 runs (4 to 32 atoms): 246 to 2,314 s each on 16 vCPUs (AMD EPYC, Intel Xeon).", "r²SCAN levels of a strained layer, without and with spin–orbit coupling, in VASP, 2 runs (4 to 32 atoms): 62 to 1,013 s each on 16 vCPUs (AMD EPYC, Intel Xeon).", "r²SCAN relaxation of the superlattice in VASP (128 atoms): 3,169 s on 60 vCPUs (AMD EPYC)."]}